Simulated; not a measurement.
{"step": "Ta(NH2)(HF)F* → Ta(NH2)F* + HF*", "face": "ε-TaN(10-11)", "about": "Part of a network of reactions for the thermal atomic layer deposition of TaN on itself. The slab was cut from the crystal at rev-vdW-DF2's lattice (a = 5.210, c = 2.913 Å), and is 9.2 Å thick, with its lowest 58% of atoms held and N outermost. In rev-vdW-DF2 it had the lowest surface energy of 12 endings with the film's own formula, of 4 low-index faces that aren't polar, each in its smallest cell. In rev-vdW-DF2's tests of this slab with Cl, CO and an adatom, a finer k-mesh than the energies' moved an energy of adsorption by up to 0.02 eV (0.7%), a wider cell (where the site was the same) by 0.006 eV (0.3%), and more held layers by 0.03 eV (1.1%), where the percentages are of those energies' mean size. Vibrations are taken on a rigid slab, so by the reduced mass the stretch of a bond to one of its N, other than H's, can be a quarter or more too low. The film is taken to be this form of the crystal, though it may grow in another, or be amorphous.", "method": "Plane-wave PAW DFT in our DFT code. rev-vdW-DF2 made the structures and vibrations, from starts that learned potentials proposed, and r²SCAN+rVV10, optB88-vdW and RPBE are single points on those structures. optB88-vdW is close kin to rev-vdW-DF2, so their agreement shows little, and RPBE has no dispersion, so it binds large fragments too weakly. A star marks what is adsorbed. Each fragment is alone in its cell on a clean face, where a film that grows is crowded and rough. Energies are electronic, with no zero-point energy unless they say so. The slab is Ta48N48, with its lowest 56 atoms held, in a cell of 1.12 nm² by 25 Å, with a dipole correction. Its k-mesh is 2×2 shifted for structures and 3×3 shifted for energies, which are extrapolated from a Gaussian smearing of 0.2 eV. Each energy had a search for lower electronic states. rev-vdW-DF2's also tested for a magnet, and the other methods have spin only where it found one. Wavenumbers are with the slab held still, so by the reduced mass the stretch of a bond to one of its atoms is too low, by up to about half where that atom is much the lighter. Reactants and products are each at their lowest found, and apart, from runs that aren't among those timed here. Atoms count as bonded within 1.22 times the sum of their covalent radii plus 0.1 Å, and hollows of different stacking aren't told apart.", "search": "The learned potential PET-MAD began 18 scans and 40 guesses with the bonds half made, and refined the lowest, which it also tried at 24 other places. Another learned potential climbed from 32 copies of the lowest tops. DFT tried 2 of the lowest paths, and a lower one may exist. Moves between sites and conformers are taken to be faster than the step. One calculator jumped between all these structures, which is the likely cause of any warning on its trajectory's energy.", "known_errors": ["Against 15 barriers of small molecules on Ru, Rh, Ir and NiAl, derived from measurements (three are those of functionals that match molecular beams, one of them RPBE), the mean absolute error was 0.41 eV (46% of the mean size) in rev-vdW-DF2, 0.50 (55%) in r²SCAN+rVV10, 0.35 (39%) in optB88-vdW and 0.16 (18%) in RPBE. On average rev-vdW-DF2 put the 7 from the gas 0.56 eV (77%) too low, the 5 splittings on the surface 0.29 eV (31%) too low and the 3 recombinations 0.28 eV (22%) too high. In rev-vdW-DF2, 29 differences between them of over 0.2 eV (0.87 on average) were 58% off, and 86% had the right sign. So rev-vdW-DF2 missed our pass mark (0.2 eV and 25%, with differences under 50% off and 85% right in sign). RPBE met it. Trends between faces are barely tested. No measured case had a halogen, a precursor or a large ligand, or was on Mo or a silicide.", "In all 26 whole reactions that were checked against tabulated enthalpies (of metal halides, carbonyls and RuO₄), all four methods put the way from the gaseous precursor to the film too far uphill, by a mean 1.6 to 1.9 eV a molecule (47% to 57% of the mean size). Their spread doesn't show this error, and how it's shared among the steps is unknown.", "A random 162 steps were searched again on PET-MAD alone, about three times as hard and from another seed. In rev-vdW-DF2 its top was over 0.1 eV lower (about 14% of a typical barrier) in 24, and that much higher in 11. Only 10 of the lower ones were converged saddles that lead to the products, and those were at most 0.5 eV lower.", "As a test of the program alone, VASP made r²SCAN+rVV10 single points on the same structures for 1099 steps of smaller fragments without spin. Its barriers differed from our DFT code's by a mean 0.004 eV (0.6% of their mean size), and by at most 0.03."], "outcome": "The top is a saddle that was converged on DFT's forces, with a negative curvature along its mode. DFT relaxations from its two sides gave the structures before and after it. Those could stop at 0.05 eV/Å, so either may be a shelf and no true minimum.", "top_above_the_reactants_eV": {"rev-vdW-DF2": 0.04, "r²SCAN+rVV10": 0.1, "optB88-vdW": 0.03, "RPBE": -0.06, "range": "0.16 eV, of values near zero (0.07 eV without RPBE)"}, "rates": {"about": "By transition-state theory, at kT/h over the highest in free energy of the top and the two sides, with no tunnelling, diffusion or count of equivalent paths. Where two fragments meet, a constant is per site, and is to be multiplied by both coverages. The adsorbate's atoms vibrate harmonically on a rigid slab, with imaginary modes and those under 50 cm⁻¹ raised to that, which understates the entropy of what is loosely bound.", "°C": [200, 300, 400], "forward": {"rev-vdW-DF2_zero_point_change_to_the_top_eV": 0.03, "rev-vdW-DF2_prefactor_over_the_top_at_300_°C_per_s": "5.8e+12", "log10_rate_constant_per_s": {"rev-vdW-DF2": [12.0, 12.2, 12.3], "r²SCAN+rVV10": [11.4, 11.7, 11.9], "optB88-vdW": [12.1, 12.3, 12.4], "RPBE": [13.0, 13.1, 13.0], "range": [1.6, 1.4, 1.1], "range_without_RPBE": [0.7, 0.6, 0.5]}}}, "in_rev-vdW-DF2": {"apart": {"Ta(NH2)(HF)F*": "Ta to 2 N and 4 Ta; N to 1 Ta", "Ta(NH2)F*": "Ta to 2 N and 4 Ta; N to 1 Ta"}, "along_the_path": {"before": {"eV_against_the_top_on_the_structures_mesh": -0.04, "parting_Ta1–F2_Å": 2.4, "bonded": "Ta to 2 N and 4 Ta; N to 1 Ta"}, "top": {"eV_against_the_top_on_the_structures_mesh": 0.0, "parting_Ta1–F2_Å": 2.96, "bonded": "Ta to 2 N and 4 Ta; N to 1 Ta"}, "after": {"eV_against_the_top_on_the_structures_mesh": -0.01, "parting_Ta1–F2_Å": 3.29, "bonded": "Ta to 2 N and 4 Ta; N to 1 Ta"}}, "at_the_top": {"bonds_to_the_slab_Å": {"Ta1–N(s)": [1.98, 2.12], "Ta1–Ta(s)": [2.79, 3.09, 3.19, 3.43], "N5–Ta(s)": [2.17]}, "own_bonds_Å": {"F2–H3": 0.98, "Ta1–F4": 1.9, "Ta1–N5": 2.16, "N5–H6": 1.03, "N5–H7": 1.03}, "bader_charge_e": 0.48, "bader_charges_e": {"Ta1": 1.88, "F2": -0.74, "H3": 0.56, "F4": -0.68, "N5": -1.3, "H6": 0.39, "H7": 0.36}, "work_function_eV": {"clean": 4.28, "with_it": 4.67}, "d_band_centre_of_the_bonded_atoms_when_clean_eV": 0.95, "largest_move_of_a_slab_atom_Å": 0.15, "wavenumbers_cm-1": "45i 69 83 93 114 131 161 182 191 410 425 487 594 618 690 712 754 1490 2943 3321 3408", "structure_Å": "Ta1 0.00 0.00 1.07; F2 1.42 -2.24 2.38; H3 1.69 -2.12 1.44; F4 -0.73 0.23 2.81; N5 2.04 0.51 1.58; H6 2.42 -0.10 2.31; H7 2.26 1.48 1.83; Ta(s) -1.48 0.16 -1.28; Ta(s) 0.48 2.77 -0.89; Ta(s) 0.53 -2.48 -0.86; N(s) 0.59 0.73 -0.83; Ta(s) 2.69 0.10 -0.45; N(s) -1.01 -1.43 0.14"}}, "notes": ["HF* has no energy, as it relaxed to F* + H*.", "In RPBE the top lies below the reactants or the products, so the barrier is only the rise to the higher of those."], "doubts": ["Some of these results are doubtful; see the notes after them."], "notes_on_the_results": {"doubts": ["No minimum was found for HF on this face, so the barrier leaves out the products. With HF as a gas they lie 0.40 eV above the reactants in rev-vdW-DF2, and 0.36 eV above this top, so freeing it takes at least that much more."]}, "run_times": ["a search for a fragment's poses with the learned potential PET-MAD (103 atoms): 815 s on 16 vCPUs (AMD EPYC).", "a search for a step's saddles with the learned potential PET-MAD (103 atoms): 1,412 s on 16 vCPUs (AMD EPYC).", "rev-vdW-DF2 search for a saddle and its ends in our DFT code, with the learned potential PET-MAD choosing the steps (103 atoms): 2,357 s on 16 vCPUs (Intel Xeon).", "rev-vdW-DF2 relaxation of a slab in our DFT code (96 atoms): 72 s on 16 vCPUs (AMD EPYC).", "rev-vdW-DF2 single point on a slab in our DFT code, with a search for lower electronic states, 3 runs (96 to 103 atoms): 51 to 2,384 s each on 16 vCPUs (Intel Xeon).", "r²SCAN+rVV10 single point on a slab in our DFT code, with a search for lower electronic states, 2 runs (96 to 103 atoms): 495 to 514 s each on 16 vCPUs (AMD EPYC, Intel Xeon).", "optB88-vdW single point on a slab in our DFT code, with a search for lower electronic states, 2 runs (96 to 103 atoms): 78 to 100 s each on 16 vCPUs (AMD EPYC).", "RPBE single point on a slab in our DFT code, with a search for lower electronic states, 2 runs (96 to 103 atoms): 153 to 207 s each on 16 vCPUs (Intel Xeon).", "searches for saddles and their ends with a learned potential, and not DFT (103 atoms): 31 s on one shared H100.", "rev-vdW-DF2 force constants of an adsorbate by finite differences in our DFT code, 2 runs (103 atoms): 802 to 964 s each on 16 vCPUs (AMD EPYC)."]}